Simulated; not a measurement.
{"formula": "NiIr5S8", "space_group": "F-43m", "property": "optical response and colour of a metal", "method": {"name": "r²SCAN", "program": "dft", "known_error": "In our tests on 21 metals, its reflectance near 633 nm missed the measured one by 4 percentage points in the median, but by 19 to 28 in copper, TiN and AuAl₂, and in an earlier test by 38 in VN."}, "notes": ["The spectrum is that of independent particles, without local fields or spin–orbit coupling. The free electrons' damping isn't calculated, but taken as 0.1 eV. The transitions between bands are smeared by 0.1 eV, and their lifetimes, which would smooth peaks and dips, are left out.", "A reflectance is a flat surface's at normal incidence, and the colour is that of its mirror reflection in daylight. They and ε are means over polarisations. The film is free-standing and has that mean ε, and the sunlight is AM1.5G. The sphere is far smaller than the wavelength, and a value for a range is a mean over photon energy.", "The lowest plasmon is taken as the first energy at which ε₁ rises through zero with an ε₂ under 2, or under 5 if that zero is sharp. The strongest peak of energy loss can lie far higher. Over 8 eV ε₁ often grazes zero, so the plasmon can be many eV wide, and another zero could have counted. Its energy hasn't been tested against measurement."], "structure": {"cell": {"a": 9.768}, "sites": [["Ni", "4a", 0, 0, 0], ["Ir", "4c", 0.25, 0.25, 0.25], ["Ir", "16e", 0.6272, 0.6272, 0.6272], ["S", "16e", 0.3841, 0.3841, 0.3841], ["S", "16e", 0.8695, 0.8695, 0.8695]], "relaxed_in": "r²SCAN", "starting_structure": "a calculated one from the Alexandria database"}, "values": {"unscreened_plasma_energy_of_free_electrons_eV": 2.92, "lowest_plasmon_eV": 22.74, "interband_onset_eV": null, "reflectance_percent": {"450 nm": 45, "550 nm": 35, "633 nm": 33, "650 nm": 32}, "permittivity_at_633_nm": {"ε1": 7.6, "ε2": 7.9}, "interband_ε2": {"0.5 eV": 61, "0.75 eV": 35, "1 eV": 11, "1.25 eV": 5.3, "1.5 eV": 6.6, "2 eV": 8.0, "3 eV": 17, "5 eV": 7.0}, "colour_CIELAB": {"L*": 66, "a*": 1, "b*": -11, "C*": 11}, "sunlight_absorbed_by_an_opaque_piece_percent": 55, "daylight_through_a_10_nm_film_percent": 41, "absorption_of_a_small_sphere_in_water_um2_per_um3": {"400 to 700 nm": 11, "700 to 1350 nm": 11}, "mean_interband_ε2_from_800_to_2500_nm": 20}, "ground_state": {"method": "r²SCAN", "program": "dft", "energy_above_hull_meV_per_atom": 80, "magnetic_order": "none"}, "notes_on_the_results": {"notes": ["The mean ε₁ first rises through zero at 1.32 eV, but with an ε₂ of 5.2 that is too damped to count as a plasmon. The lowest zero that is sharp, or has little loss, is the plasmon at 22.74 eV.", "Up to 8 eV, the mean ε₂ of the transitions between bands has local peaks of 17 at 2.9 eV and 8.5 at 6.6 eV. It is already over 1 at 0.3 eV, the lowest energy that is looked at, so no onset is given. A clear window, in which it stays under 1 just above the plasmon, is looked for only where the plasmon lies under 5 eV.", "Between 0.5 and 5 eV, a small sphere of it in water absorbs with its most prominent peak at 1.26 eV, where its cross-section for each volume is 23 μm² per μm³ and ε is −2.4 + 5.6i. By 5 eV that cross-section has risen further, to 31. The sphere's plasmon needs ε₁ near −3.5 and a small ε₂."]}, "run_times": {"this_property": ["r²SCAN single point with independent-particle optics (14 atoms, 7×7×7 k-mesh, 177 bands, k·p interpolation between the k-points): 94 s on 4 vCPUs (AMD EPYC)."]}}